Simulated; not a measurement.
{"formula": "Ba6Pd5O15", "space_group": "C2", "property": "relaxed structure and formation energy", "method": {"name": "r²SCAN", "program": "dft", "known_error": "On oxides and halides in our tests, it missed measured formation enthalpies by 0.07 eV per atom and volumes by 1% on average. Its competing phases and elements may have used one too. Put on one zero, their energies agreed within 0.13 meV per atom in nine of ten, but about one magnetic run in fifty ended in another state."}, "notes": ["A learned potential took the relaxation's first steps, and DFT finished it. No distortion of lower symmetry was looked for, except any that an order of spins or orbitals brings, so the crystal may be unstable against one.", "The hull is built from a list of measured and predicted phases of these elements, in the same method. Most of those were relaxed by a learned potential and then loosely by DFT, which in a few left the potential's cell as it was.", "In our tests the cohesive energies of 22 transition metals missed by 0.4 eV per atom on average, and a compound carries its elements' errors in proportion.", "A label such as Ba1 counts that element's sites, in the structure's order.", "The formation energy is relative to bcc Ba, fcc Pd (ferromagnetic in r²SCAN, unlike the real metal; the moments lower that metal by about 10 meV per Pd atom) and O₂ molecules.", "In our tests on compounds of Rh, Ir, Pd, Pt or Au with oxygen or a halogen, the gap in r²SCAN was typically 30 to 50% narrower than HSE06's, which may itself be too wide."], "values": {"formation_energy_eV_per_atom": -1.802, "energy_above_hull_meV_per_atom": 2, "cohesive_energy_eV_per_atom": 4.7, "band_gap_eV": 1.43, "gap_is_direct": false, "least_direct_gap_eV": 1.45, "density_g_per_cm3": 6.61, "volume_Å3_per_atom": 15.43, "magnetic_order": "none", "dimensions_of_bonding": 3, "is_polar": true, "nearest_neighbours_Å": {"Pd–O": 1.95, "Ba–O": 2.54}, "neighbours": {"Ba1": "8 O (2 at 2.54 and 6 at 2.87 to 2.91 Å, the nearest two 103° apart) [2 more O at 3.57 Å]", "Ba2": "10 O at 2.69 to 3.19 Å", "Ba3": "10 O at 2.65 to 3.20 Å", "Ba4": "9 O at 2.58 to 2.94 Å [1 more O at 3.60 Å]", "Pd1": "4 O at 2.04 Å [PdO₄ square, angles 80 to 100°]", "Pd2 and Pd3": "6 O at 1.95 to 2.16 Å [PdO₆ octahedron, uneven bonds, angles 79 to 99°]", "O1, O3, O4, O7 and O8": "2 Pd at 2.00 to 2.16 Å (80 to 83° apart) and 4 Ba at 2.65 to 3.20 Å", "O2 and O6": "2 Pd at 1.98 to 2.04 Å (94 to 95° apart) and 3 Ba at 2.58 to 3.08 Å", "O5": "1 Pd at 1.95 Å and 4 Ba (1 at 2.54 and 3 at 2.88 to 2.90 Å)"}, "shortest_distances_of_other_pairs_Å": {"Pd–Pd": 2.65, "Ba–Pd": 3.3, "Ba–Ba": 3.84}, "lowest_mixture_of_other_formulas": [{"formula": "Ba4Pd3O9", "space_group": "P1", "share_of_atoms": 0.615, "formation_energy_eV_per_atom": -1.891, "structure_is_by_analogy": true}, {"formula": "BaPdO3", "space_group": "P6_3cm", "share_of_atoms": 0.385, "formation_energy_eV_per_atom": -1.664, "structure_is_by_analogy": true}], "energy_above_that_mixture_meV_per_atom": 2}, "structure": {"cell": {"a": 10.86, "b": 10.07, "c": 7.379, "beta": 96.14}, "sites": [["Ba", "2a", 0, 0, 0], ["Ba", "2b", 0, 0.1735, 0.5], ["Ba", "4c", 0.1676, 0.6678, 0.8385], ["Ba", "4c", 0.1832, 0.5173, 0.3466], ["Pd", "2a", 0, 0.3973, 0], ["Pd", "4c", 0.0958, 0.8396, 0.4033], ["Pd", "4c", 0.2083, 0.3294, 0.7906], ["O", "2b", 0, 0.6873, 0.5], ["O", "4c", 0.0387, 0.4044, 0.7351], ["O", "4c", 0.0759, 0.9127, 0.6521], ["O", "4c", 0.1124, 0.7603, 0.1582], ["O", "4c", 0.143, 0.1575, 0.8528], ["O", "4c", 0.1885, 0.3982, 0.0373], ["O", "4c", 0.1878, 0.9936, 0.3039], ["O", "4c", 0.2332, 0.2674, 0.5305]], "relaxed_in": "r²SCAN", "before_relaxation": {"source": "a guess, made by putting other elements into another crystal's structure, and relaxing or resizing it with learned potentials", "space_group": "C2", "cell": {"a": 10.823, "b": 10.083, "c": 7.375, "beta": 95.76}, "sites": [["Ba", "2a", 0, 0, 0], ["Ba", "2b", 0, 0.1718, 0.5], ["Ba", "4c", 0.1677, 0.668, 0.8389], ["Ba", "4c", 0.182, 0.5162, 0.3467], ["Pd", "2a", 0, 0.3936, 0], ["Pd", "4c", 0.0955, 0.8393, 0.4037], ["Pd", "4c", 0.2094, 0.328, 0.7902], ["O", "2b", 0, 0.686, 0.5], ["O", "4c", 0.0392, 0.4011, 0.7355], ["O", "4c", 0.0763, 0.9131, 0.6527], ["O", "4c", 0.11, 0.7597, 0.1585], ["O", "4c", 0.1453, 0.1551, 0.852], ["O", "4c", 0.1885, 0.3944, 0.0376], ["O", "4c", 0.1878, 0.9931, 0.3044], ["O", "4c", 0.2338, 0.2664, 0.5286]]}}, "notes_on_the_results": {"notes": ["Through its 8 to 10 O, each Ba shares faces with 4 to 5 Ba and 2 to 4 Pd, edges with 2 to 4 Ba and 0 to 2 Pd, and corners with 4 to 6 Ba and 4 to 6 Pd. Through its 4 O, Pd1 shares edges with 4 Ba and 2 Pd, and corners with 4 Ba. Through its 6 O, Pd2 shares faces with 6 Ba and 2 Pd, and corners with 6 Ba. Through its 6 O, Pd3 shares faces with 4 Ba and 1 Pd, edges with 2 Ba and 1 Pd, and corners with 6 Ba.", "Learned potentials relaxed some other structures of this formula and put them higher, and DFT didn't calculate them, so one may still be lower. The nearest is in space group R32, and is estimated to lie about 55 meV per atom higher.", "The relaxed crystal is itself among the listed phases, one built by analogy with a form of Ba₆Ni₅O₁₅.", "No moments survive from a start with parallel spins.", "The band gap is indirect, from a point near k = (0.26, 0, −0.36) to a point near k = (0.05, 0, −0.18). At their nearest, the two edges' k-points lie 0.19 Å⁻¹ apart. The least direct gap lies at a point near k = (0.14, 0, −0.15). Here k is in the reciprocal axes of the conventional cell."]}, "run_times": {"relaxation_and_ground_state": ["The learned potential PET-MAD, first guess at the structure, which DFT may not use (26 atoms): 17 s on 4 vCPUs (AMD EPYC).", "r²SCAN single point, 2 runs (26 atoms): 17 s (24 k-points, spin-polarised) and 23 s (108 k-points) on 16 vCPUs (AMD EPYC).", "r²SCAN relaxation (26 atoms, 24 k-points, 6 steps): 14 s on 16 vCPUs (AMD EPYC).", "r²SCAN single point with band energies, 3 runs (26 atoms, 24 k-points): from 17 s (bands at 30 k-points) to 28 s (bands at 41 k-points) on 16 vCPUs (AMD EPYC), summing to 66 s.", "Together these used 33 vCPU-minutes."]}}